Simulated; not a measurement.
{"formula": "Zr2Fe2Si2C", "space_group": "C2/m", "property": "relaxed structure and formation energy", "method": {"name": "r²SCAN", "program": "dft", "known_error": "On magnetic metals in our tests, it missed measured formation enthalpies by 0.08 eV per atom and volumes by 2% on average. Its competing phases and elements may have used any of our builds. Put on one zero, their energies agreed within 0.13 meV per atom in nine of ten, but about one magnetic run in fifty ended in another state."}, "notes": ["A learned potential took the relaxation's first steps, and DFT finished it. No distortion of lower symmetry was looked for, except any that an order of spins or orbitals brings, so the crystal may be unstable against one.", "The hull is built from a list of measured and predicted phases of these elements, in the same method. Most of those were relaxed by a learned potential and then loosely by DFT, which in a few left the potential's cell as it was.", "In our tests the cohesive energies of 22 transition metals missed by 0.4 eV per atom on average, and a compound carries its elements' errors in proportion.", "The states at the Fermi level are averaged over about 0.1 eV.", "Our list of phases has no other structure of this formula, so none was compared.", "r²SCAN puts the magnetic metals Cr, Fe and Co too low in energy beside many of their compounds, so one that has been made can seem unstable, most of all where that element is among its competing phases. In our tests, the formation energies of CoSb, Co₂P, Zr₂Co, HfCo₂, FeGe, FeSi and Cr₃Si lay about 0.1 to 0.2 eV per atom above measured ones, but those of Pt's alloys with Cr or Fe (CrPt₃, FePt, FePt₃ and Fe₃Pt) lay about as far below.", "r²SCAN can give a metal moments that are too large, or that the real one lacks, and can choose the wrong order."], "values": {"formation_energy_eV_per_atom": -0.636, "energy_above_hull_meV_per_atom": 52, "cohesive_energy_eV_per_atom": 6.02, "band_gap_eV": 0.0, "states_at_fermi_level_per_eV_per_atom": 0.29, "unenhanced_sommerfeld_coefficient_mJ_per_K2_per_mol_of_atoms": 0.69, "density_g_per_cm3": 6.14, "volume_Å3_per_atom": 13.99, "magnetic_order": "antiferromagnetic", "kind_of_order_is_decided_in_this_method": true, "net_moment_μB_per_formula_unit": 0.0, "dimensions_of_bonding": 3, "is_polar": false, "nearest_neighbours_Å": {"Fe–C": 1.84, "Fe–Si": 2.31, "Zr–C": 2.42}, "neighbours": {"Zr": "2 C at 2.42 Å (96° apart), 5 Si (2 at 2.78, 1 at 2.85 and 2 at 2.88 Å), 6 Fe at 3.03 to 3.32 Å and 6 Zr (1 at 3.24, 4 at 3.60 and 1 at 3.66 Å)", "Fe": "1 C at 1.84 Å, 3 Si (2 at 2.31 and 1 at 2.43 Å), 2 Fe at 2.55 Å and 6 Zr at 3.03 to 3.32 Å", "Si": "3 Fe (2 at 2.31 and 1 at 2.43 Å), 1 Si at 2.39 Å and 5 Zr (2 at 2.78, 1 at 2.85 and 2 at 2.88 Å)", "C": "2 Fe at 1.84 Å (180° apart) and 4 Zr at 2.42 Å [CFe₂Zr₄ octahedron, angles 84 to 96°]"}, "lowest_mixture_of_other_formulas": [{"formula": "ZrFe2Si2", "space_group": "I4/mmm", "share_of_atoms": 0.714, "formation_energy_eV_per_atom": -0.563, "structure_is_from": "the Materials Project"}, {"formula": "ZrC", "space_group": "Fm-3m", "share_of_atoms": 0.286, "formation_energy_eV_per_atom": -1.003, "structure_is_from": "the Materials Project"}], "energy_above_that_mixture_meV_per_atom": 52}, "structure": {"cell": {"a": 10.161, "b": 3.595, "c": 6.533, "beta": 124.84}, "sites": [["Zr", "4i", 0.4335, 0, 0.7081], ["Fe", "4i", 0.2075, 0, 0.0898], ["Si", "4i", 0.1394, 0, 0.6674], ["C", "2a", 0, 0, 0]], "relaxed_in": "r²SCAN", "before_relaxation": {"source": "a calculated one, made by putting other elements into a structure from the Materials Project or the Crystallography Open Database and relaxing it with the learned potential PET-OMat", "space_group": "C2/m", "cell": {"a": 10.153, "b": 3.73, "c": 6.408, "beta": 128.04}, "sites": [["Zr", "4i", 0.4371, 0, 0.7046], ["Fe", "4i", 0.2045, 0, 0.0968], ["Si", "4i", 0.1532, 0, 0.6929], ["C", "2a", 0, 0, 0]]}}, "notes_on_the_results": {"notes": ["The formation energy is relative to ω-Zr (lower in r²SCAN than its usual form), ferromagnetic bcc Fe, diamond Si and graphite.", "It has no gap, as the valence and conduction bands overlap, by at least 0.45 eV."]}, "run_times": {"relaxation_and_ground_state": ["r²SCAN single point, 9 runs (7 atoms): from 9 s (360 k-points, light settings) to 49 s (360 k-points, spin-polarised, light settings) on 4 vCPUs (Intel Xeon), summing to 3.4 min.", "r²SCAN single point, 25 runs: from 6 s to 50 s (both of those: 14 atoms, 180 k-points, spin-polarised, light settings) on 16 vCPUs, summing to 5.2 min.", "r²SCAN relaxation, 9 runs: from 8 s (7 atoms, 400 k-points, 6 steps) to 56 s (7 atoms, 360 k-points, spin-polarised, 9 steps) on 16 vCPUs, summing to 3.0 min.", "r²SCAN single point with band energies, 3 runs (14 atoms, 480 k-points, spin-polarised): from 18 s (bands at 316 k-points) to 18 s (bands at 30 k-points) on 16 vCPUs (AMD EPYC), summing to 54 s.", "Together these used 2.7 vCPU-hours."]}}